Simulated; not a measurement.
{"formula": "Ba3Sc2O7", "space_group": "I4/mmm", "property": "magnetic ground state among collinear orders", "method": {"name": "r²SCAN", "program": "dft", "known_error": "On oxides and halides that come out as metals without a U in our tests, it told rightly whether a magnet has a net moment or is an antiferromagnet in 25 of 44, and gave moments to 32 of 38 that have no magnetic order. Its competing phases and elements may have used one too. Put on one zero, their energies agreed within 0.13 meV per atom in nine of ten, but about one magnetic run in fifty ended in another state."}, "notes": ["The moments are spins alone, and a site's is that within a sphere whose radius is about 0.4 of its atom's shortest bond.", "A label such as O1 counts that element's sites, in the structure's order.", "Without a U, r²SCAN can turn an insulating oxide or halide with moments into a metal.", "r²SCAN can give a metal moments that are too large, or that the real one lacks, and can choose the wrong order."], "caution": "Some of these results are doubtful; see the notes after them.", "structure": {"cell": {"a": 4.179, "c": 21.649}, "sites": [["Ba", "2a", 0, 0, 0], ["Ba", "4e", 0, 0, 0.1832], ["Sc", "4e", 0, 0, 0.4031], ["O", "2b", 0, 0, 0.5], ["O", "4e", 0, 0, 0.3058], ["O", "8g", 0, 0.5, 0.096]], "relaxed_in": "r²SCAN", "starting_structure": "a calculated one from the Alexandria database"}, "values": {"magnetic_order": "ferromagnetic", "kind_of_order_is_decided_in_this_method": false, "net_moment_μB_per_formula_unit": 2.0, "magnetisation_T": 0.12, "site_moments_μB": {"O1": 0.38, "O2": 0.28, "O3": 0.27}, "spin_polarisation_at_fermi_level_percent": -100, "whole_band_gap_of_the_insulating_spin_eV": 4.75, "list_of_orders": [{"order": "parallel spins", "energy_meV_per_magnetic_atom": 0}, {"order": "spins opposed in none of the O1–O3 pairs at 2.95 Å, none of the O3–O3 pairs at 2.96 Å, all of the O2–O2 pairs at 3.82 Å and all of the O3–O3 pairs at 6.67 Å", "energy_meV_per_magnetic_atom": 3.5}, {"order": "spins opposed in half of the O3–O3 pairs at 2.96 Å and none at 6.67 Å (0.2 μB on only 4/7 of the O)", "energy_meV_per_magnetic_atom": 21}]}, "ground_state": {"method": "r²SCAN", "program": "dft", "energy_above_hull_meV_per_atom": 81}, "notes_on_the_results": {"notes": ["By their coarse meshes of k-points, the list's energies can be several meV off.", "The polarisation is averaged over about 0.1 eV, and is negative since it favours the minority spin.", "The magnetic order is undecided, since the lowest states are too close to rank with confidence. One of them has opposed spins and no net moment, and the values are for another.", "This is the lowest state found from 39 collinear starts. The list's distances and energies, per O, are from rougher runs with fewer k-points, on the structure relaxed from parallel spins. With the two compared states relaxed and with the full k-points, the best other state lies 3.2 meV per O higher. The list leaves out further states, from +21 up.", "It is a half-metal, with its gap in the majority spin."]}}